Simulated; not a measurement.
{"formula": "Ca2LaZn2In2", "space_group": "R-3m", "property": "Bader charges", "method": {"name": "r²SCAN, with Bader's analysis of the density", "program": "our DFT code", "known_error": "In our tests on over 100 crystals, our DFT code's and VASP's mean charges of an element differed by 0.01 e in the median, and by about 0.3 e at most, in perchlorates, where our DFT code's match a calculation with all the electrons."}, "notes": ["A Bader charge is not an oxidation state: in a salt it's usually smaller, and in an alloy it also counts how the atoms share the space.", "Our own script averages the atoms' charges, and gives any maximum of the density on a bond between two like atoms of a non-metal or metalloid to those atoms.", "Electrons between the atoms, as in an electride, count as an atom's unless the density has a maximum there."], "values": {"mean_charges_e": {"Ca": 1.27, "La": 1.41, "Zn": -0.61, "In": -1.36}, "mean_basin_volumes_Å3": {"Ca": 18.2, "La": 25.2, "Zn": 25.2, "In": 40.1}}, "structure": {"cell": {"a": 4.733, "c": 29.752}, "sites": [["Ca", "6c", 0, 0, 0.1266], ["La", "3a", 0, 0, 0], ["Zn", "6c", 0, 0, 0.3988], ["In", "6c", 0, 0, 0.2609]], "relaxed_in": "r²SCAN", "starting_structure": "a calculated one from the Alexandria database"}, "ground_state": {"method": "r²SCAN", "program": "our DFT code", "energy_above_hull_meV_per_atom": 63, "magnetic_order": "none"}, "run_times": {"this_property": ["Our DFT code, r²SCAN single point with Bader charges (7 atoms, 512 k-points): 21 s on 4 vCPUs (AMD EPYC)."]}}